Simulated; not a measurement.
{"series": "Knocking Cl, kicked with any ligands of its own, off bare Al(100), along the normal, after a modification (added Cl)", "what_changes": "the coverage, and with it the site", "about": "These values are gathered from the members' own records, and the series may have further members that aren't given here. A pair of members is compared in the methods that have both. The methods disagree on it if two put it in opposite orders, each by more than any stated margin, and it's otherwise too close to tell if one is within that margin. Signs are counted likewise. A percentage is null where the mean size is within the margin. Agreement between methods doesn't show that they're right.", "quantities": [{"quantity": "the least kick that takes it off, in eV", "methods_and_checks": ["Molecular dynamics in r²SCAN in VASP, on few k-points, with each threshold found to within 3%. Where surfaces are compared, each has one site, chosen for its few bonds to the host, and beside a foreign atom if any is. It needn't be the easiest site. A group's atoms all get the same velocity, and the threshold for a recoil of just one of them could be quite different. A sample was searched again in other functionals. Three thresholds in r²SCAN were checked against electron-beam damage. A threshold's largest part is the energy to free an atom, which was checked by 24 elements' cohesive energies, without zero-point or spin–orbit terms. In r²SCAN those are a mean of 0.36 eV (6%) off, and the differences between elements 0.51 eV (25%), of which 94% have the right sign. The three thresholds meet the marks that were set beforehand, but those differences miss theirs, of 20%, so a comparison between elemental solids is rough."], "members": [{"member": "1 in the cell, or 0.8 per nm²: Cl from atom 80, with 2 bonds to Al", "note": "Its own record lists doubts.", "r²SCAN": 3.88}, {"member": "4 in the cell, or 3.1 per nm²: Cl from atom 83, with 1 bond to Al", "note": "ClAl leaves.", "r²SCAN": 4.64}, {"member": "8 in the cell, or 6.3 per nm²: Cl from atom 78, with 1 bond to Al", "note": "Its own record lists doubts.", "r²SCAN": 6.58}, {"member": "12 in the cell, or 9.4 per nm²: Cl from atom 86, with 1 bond to Al", "note": "Its own record lists doubts.", "r²SCAN": 6.38, "PBEsol": 6.41}, {"member": "16 in the cell, or 12.6 per nm²: Cl from atom 82, with 1 bond to Al", "r²SCAN": 6.67}, {"member": "24 in the cell, or 18.9 per nm²: Cl from atom 66, with 1 bond to Al", "note": "Cl₃Al leaves.", "r²SCAN": 3.26}]}, {"quantity": "the frozen removal energy, in eV", "methods_and_checks": ["In VASP, on few k-points. The energy to take the kicked atoms far away with every atom frozen, theirs and the slab's, as single points on the r²SCAN structure. The slab and the free atoms are each neutral, and each the lowest that a few starting spins led to. The other methods start from r²SCAN's electronic states, and only rVV10 has long-range dispersion. Nothing relaxes, so it's more than a desorption energy. It can't be measured."], "members": [{"member": "1 in the cell, or 0.8 per nm²: Cl from atom 80, with 2 bonds to Al", "note": "Its own record lists doubts.", "r²SCAN": 3.43, "r²SCAN+rVV10": 3.54, "PBEsol": 3.69, "RPBE": 3.1}, {"member": "4 in the cell, or 3.1 per nm²: Cl from atom 83, with 1 bond to Al", "r²SCAN": 4.66, "r²SCAN+rVV10": 4.72, "PBEsol": 4.76, "RPBE": 4.33}, {"member": "8 in the cell, or 6.3 per nm²: Cl from atom 78, with 1 bond to Al", "note": "Its own record lists doubts.", "r²SCAN": 5.01, "r²SCAN+rVV10": 5.07, "PBEsol": 5.13, "RPBE": 4.71}, {"member": "12 in the cell, or 9.4 per nm²: Cl from atom 86, with 1 bond to Al", "note": "Its own record lists doubts.", "r²SCAN": 4.98, "r²SCAN+rVV10": 5.05, "PBEsol": 5.09, "RPBE": 4.65}, {"member": "16 in the cell, or 12.6 per nm²: Cl from atom 82, with 1 bond to Al", "r²SCAN": 4.95, "r²SCAN+rVV10": 5.04, "PBEsol": 5.06, "RPBE": 4.57}, {"member": "24 in the cell, or 18.9 per nm²: Cl from atom 66, with 1 bond to Al", "r²SCAN": 4.89, "r²SCAN+rVV10": 5.01, "PBEsol": 5.04, "RPBE": 4.5}], "agreement": {"margin": 0.1, "all methods": {"on_each_member's_sign": {"agree": 6, "disagree": 0}, "on_each_pair's_order": {"agree": 9, "disagree": 0, "too_close_to_tell": 6}}, "r²SCAN+rVV10 against r²SCAN": {"on_each_member's_sign": {"agree": 6, "disagree": 0}, "on_each_pair's_order": {"agree": 9, "disagree": 0, "too_close_to_tell": 6}, "mean_difference": 0.085, "mean_absolute_difference_as_percent_of_the_mean_size": 1.8, "mean_absolute_difference_in_changes_between_members_as_percent_of_their_mean_size": 5.3}, "PBEsol against r²SCAN": {"on_each_member's_sign": {"agree": 6, "disagree": 0}, "on_each_pair's_order": {"agree": 9, "disagree": 0, "too_close_to_tell": 6}, "mean_difference": 0.142, "mean_absolute_difference_as_percent_of_the_mean_size": 3.0, "mean_absolute_difference_in_changes_between_members_as_percent_of_their_mean_size": 10.4}, "RPBE against r²SCAN": {"on_each_member's_sign": {"agree": 6, "disagree": 0}, "on_each_pair's_order": {"agree": 10, "disagree": 0, "too_close_to_tell": 5}, "mean_difference": -0.343, "mean_absolute_difference_as_percent_of_the_mean_size": 7.4, "mean_absolute_difference_in_changes_between_members_as_percent_of_their_mean_size": 6.7}}}]}